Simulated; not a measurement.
{"material": "amorphous SiO₂/largely crystalline HfO₂ with an oxide layer of 50% Ga and 50% Sr", "family": "dipole layers between amorphous silica and largely crystalline hafnia", "design": {"dopant": "Sr", "codopant": "Ga", "share": 50}, "added_cations_1e14_per_cm2": {"Ga": 3.63, "Sr": 3.63}, "method": "Learned potentials made this structure. NEP89 quenched the two films, and PET-MAD relaxed them, and then, with every mass set to 25 u, melted the middle of the stack at 5000 K, held it at 3200 K for 4.5 ps, cooled it to 1400 K in 9 ps and then to 100 K, and relaxed it. r²SCAN at 500 eV (PAW, Γ point, dipole correction) then relaxed it for up to 12 steps, towards 0.12 eV/Å. Atoms tagged 0 stayed where the potentials put them, and those tagged 2 moved as one body. The undoped stacks' and crystalline oxides' values were calculated beforehand in the DFT code, with the same PAW files. A threshold shift is the vacuum step of a blank, which is the same stack with a layer of HfO₂, less this stack's.", "check_against_measurements": "This method missed its check: for six elements, differences between mean shifts were 0.32 V off, where 0.25 was allowed and predicting no change gives 0.44. That supports a large change's direction, and not its size. The other quantities are unchecked. No measured shift was compared for Ga. Measured with Sr alone, in other stacks: the most negative of five caps of unknown dose (Kirsch et al., Applied Physics Letters, 2008), whose shifts were 0.25 to 0.6 V in size (Sivasubramani et al., VLSI Symposium 2007).", "limits": "There is no silicon channel, gate metal or fixed charge, and the layer was put at the interface by hand. The potentials have no explicit long-range electrostatics. PET-MAD's energies favour large dipoles more than r²SCAN's do, so it probably exaggerates differences between layers. The slab's free faces can set its gap. The melt's height is fixed by an assumed volume for each oxide, which the added thickness mostly repeats.", "note": "This is one small glass. Its step scatters from glass to glass by 0.6 to 1.2 V, depending on the layer, so only the mean of many is a prediction. A state's shares are as the DFT code divides it among the atoms, and another division would give other shares.", "zero_of_the_shifts": "The blank only adds HfO₂ to HfO₂, which should shift nothing, yet its vacuum step lies 0.26 ± 0.05 V from that of the stack with no layer, for an unknown cause. So the zero of these shifts is unsure by about that much, and those from the blank were mostly more negative than the measured ones.", "threshold_shift_of_all_cells_V": {"mean": -0.615, "standard_error": 0.08, "cells": 128, "mean_from_the_stack_with_no_layer": -0.35}, "r2SCAN": {"vacuum_step_hafnia_less_silica_eV": -0.229, "slab_gap_eV": 3.822, "highest_filled_state_shares": {"O": 0.92, "Si": 0.0, "Hf": 0.07, "Sr": 0.01, "Ga": 0.01}, "lowest_empty_state_shares": {"O": 0.63, "Si": 0.13, "Hf": 0.04, "Sr": 0.04, "Ga": 0.17}, "threshold_shift_V": -1.397, "largest_force_left_eV_per_angstrom": 0.108, "dopants": {"Ga": {"effective_coordination_number": 3.83, "oxygen_bond_angstrom": 1.864, "share_of_its_oxygens_on_Si": 0.71, "share_of_its_oxygens_on_Hf": 0.29}, "Sr": {"effective_coordination_number": 5.32, "oxygen_bond_angstrom": 2.544, "share_of_its_oxygens_on_Si": 0.39, "share_of_its_oxygens_on_Hf": 0.57}}, "Si_O_Si_bridges": 41, "oxygens_on_one_Si": 14, "O_O_bonds": 0}, "structure_from_the_learned_potentials": {"cell_angstrom": [10.5, 10.5, 29.0], "elements": "O Si O O O O O O O O O O O Si Si Si O O Si Si O O O O Si Si O Si Si O Si O Si O O O O Si O Si Si O O O Si O O O O O Si O O O O O O O Si O Si O Si O O Si Si Si Si O O O O Hf O O O Hf O O O Hf O O Hf O O Hf Hf O O Hf O O O O Hf O O O O Hf Hf O Hf O Hf Hf O Hf O O O Hf O O Hf O O Hf O O O Hf Hf O Hf O O O O Hf Hf O O Hf O O O O O Hf O O Sr Ga Ga O O O O O Ga O Sr Sr O Ga O Sr O O", "tags": "100110001110111100110010000011100110110001111101011010011110000111001100121121222111221122211111122121222221211212221121221121112212211221112221111111111111111111", "positions_angstrom": [[8.169, 5.818, 13.487], [8.002, 7.991, 6.12], [7.133, 3.147, 7.491], [8.016, 6.378, 9.467], [1.131, 6.632, 10.502], [8.863, 3.274, 5.583], [6.727, 7.056, 5.733], [1.797, 2.548, 8.57], [10.006, 7.179, 12.35], [0.188, 3.897, 12.986], [5.842, 5.46, 10.464], [3.029, 1.208, 6.656], [8.723, 8.037, 14.704], [7.596, 9.154, 11.172], [9.637, 10.423, 13.269], [0.704, 2.491, 12.313], [7.755, 9.486, 5.458], [6.931, 1.698, 5.234], [4.611, 4.931, 11.385], [2.758, 9.738, 11.178], [6.109, 5.636, 7.866], [7.339, 0.576, 7.594], [7.546, 3.068, 12.328], [2.779, 5.827, 8.472], [5.842, 5.8, 6.279], [6.678, 1.872, 8.361], [9.803, 2.257, 8.039], [6.895, 0.259, 6.036], [5.013, 9.115, 9.524], [5.543, 1.154, 12.202], [1.002, 7.602, 11.792], [10.271, 7.116, 8.251], [10.006, 3.238, 6.72], [8.91, 0.142, 14.733], [4.956, 3.357, 11.493], [5.298, 10.439, 6.038], [4.788, 5.861, 12.73], [6.358, 2.383, 11.52], [10.113, 4.796, 7.166], [2.876, 5.554, 6.872], [8.895, 7.682, 8.91], [6.908, 2.164, 9.947], [6.942, 7.915, 11.976], [6.363, 9.795, 10.237], [9.428, 6.828, 13.878], [8.459, 10.131, 12.167], [8.03, 8.326, 7.705], [0.62, 4.428, 9.611], [1.516, 6.285, 6.287], [3.119, 10.132, 12.752], [9.06, 9.303, 15.716], [4.183, 9.732, 8.204], [7.838, 9.496, 16.726], [0.881, 2.665, 6.071], [4.234, 6.1, 6.148], [8.826, 8.702, 10.139], [2.274, 2.407, 12.538], [3.885, 8.706, 10.614], [1.93, 5.445, 9.811], [3.01, 3.944, 6.678], [10.464, 6.344, 6.827], [6.355, 4.455, 5.464], [4.367, 0.51, 7.241], [10.272, 1.401, 13.066], [0.101, 2.292, 10.752], [6.379, 6.341, 9.243], [2.219, 2.569, 6.99], [7.271, 3.165, 5.878], [0.393, 2.811, 9.258], [5.623, 7.712, 9.047], [9.401, 7.14, 5.821], [5.075, 1.674, 8.144], [7.673, 10.281, 19.686], [9.142, 10.125, 23.338], [2.358, 9.55, 18.829], [0.027, 9.162, 16.393], [5.642, 8.661, 21.945], [9.044, 6.114, 19.521], [2.142, 0.884, 21.758], [2.143, 3.41, 21.946], [7.393, 0.918, 23.714], [7.272, 8.772, 18.468], [9.132, 7.795, 18.371], [0.43, 7.323, 20.1], [7.391, 7.543, 22.234], [3.89, 6.169, 23.706], [5.951, 6.681, 14.975], [6.661, 5.695, 16.524], [2.142, 10.126, 23.339], [3.893, 8.977, 23.766], [9.14, 0.879, 21.755], [5.736, 0.882, 19.604], [7.365, 2.221, 20.121], [7.382, 4.815, 19.894], [1.869, 1.818, 17.876], [7.281, 7.394, 20.124], [7.304, 3.456, 18.309], [3.892, 0.919, 23.709], [2.142, 8.659, 21.947], [2.954, 10.438, 15.722], [5.643, 6.135, 21.753], [2.002, 5.978, 19.453], [3.892, 2.294, 22.239], [9.142, 3.404, 21.95], [5.642, 4.878, 23.335], [7.389, 3.729, 23.764], [3.891, 7.545, 22.236], [0.616, 3.356, 17.987], [7.391, 8.977, 23.761], [2.253, 9.331, 14.416], [3.87, 1.668, 20.041], [0.393, 3.726, 23.764], [5.434, 9.696, 18.683], [5.643, 10.128, 23.338], [9.144, 8.656, 21.946], [0.389, 6.167, 23.714], [9.169, 1.134, 19.674], [1.87, 7.124, 17.877], [9.146, 6.128, 21.754], [2.023, 0.809, 19.563], [2.136, 6.133, 21.756], [3.893, 3.728, 23.764], [8.3, 5.367, 17.654], [0.563, 8.588, 18.306], [0.392, 7.539, 22.24], [0.07, 6.156, 14.742], [5.741, 6.075, 19.598], [6.945, 3.76, 16.137], [0.393, 8.976, 23.766], [7.392, 6.17, 23.706], [2.792, 4.753, 14.673], [2.142, 4.877, 23.338], [7.391, 2.291, 22.24], [2.383, 4.382, 18.308], [5.503, 4.762, 18.021], [0.392, 2.291, 22.238], [5.642, 3.411, 21.944], [0.029, 10.269, 19.324], [5.889, 2.033, 18.01], [0.438, 2.199, 20.108], [5.645, 0.885, 21.757], [9.142, 4.876, 23.338], [0.39, 0.916, 23.71], [9.11, 2.45, 18.079], [8.613, 2.793, 14.696], [3.738, 1.453, 12.014], [3.329, 6.334, 13.98], [0.339, 9.407, 13.549], [1.279, 9.067, 11.101], [3.006, 0.665, 10.483], [3.095, 4.971, 10.84], [0.29, 3.569, 16.016], [0.988, 4.584, 14.668], [6.036, 7.204, 17.862], [3.897, 2.972, 16.95], [8.966, 4.818, 11.354], [0.098, 4.883, 19.289], [6.503, 6.74, 13.287], [2.153, 7.311, 12.858], [3.891, 8.599, 17.24], [3.343, 7.785, 15.046], [3.876, 6.77, 19.974]]}, "structure_after_r2SCAN": {"cell_angstrom": [10.5, 10.5, 29.0], "elements": "O Si O O O O O O O O O O O Si Si Si O O Si Si O O O O Si Si O Si Si O Si O Si O O O O Si O Si Si O O O Si O O O O O Si O O O O O O O Si O Si O Si O O Si Si Si Si O O O O Hf O O O Hf O O O Hf O O Hf O O Hf Hf O O Hf O O O O Hf O O O O Hf Hf O Hf O Hf Hf O Hf O O O Hf O O Hf O O Hf O O O Hf Hf O Hf O O O O Hf Hf O O Hf O O O O O Hf O O Sr Ga Ga O O O O O Ga O Sr Sr O Ga O Sr O O", "tags": "100110001110111100110010000011100110110001111101011010011110000111001100121121222111221122211111122121222221211212221121221121112212211221112221111111111111111111", "positions_angstrom": [[7.971, 5.895, 13.294], [8.002, 7.991, 6.12], [7.133, 3.147, 7.491], [7.995, 6.39, 9.47], [1.09, 6.634, 10.45], [8.863, 3.274, 5.583], [6.727, 7.056, 5.733], [1.797, 2.548, 8.57], [9.885, 7.252, 12.236], [0.164, 4.023, 12.863], [5.787, 5.427, 10.434], [3.029, 1.208, 6.656], [8.371, 8.15, 14.432], [7.535, 9.231, 11.082], [9.435, 10.571, 13.225], [0.617, 2.543, 12.342], [7.755, 9.486, 5.458], [6.931, 1.698, 5.234], [4.518, 4.909, 11.327], [2.695, 9.746, 11.13], [6.109, 5.636, 7.866], [7.339, 0.576, 7.594], [7.418, 3.057, 12.353], [2.779, 5.827, 8.472], [5.842, 5.8, 6.279], [6.678, 1.872, 8.361], [9.803, 2.257, 8.039], [6.895, 0.259, 6.036], [4.986, 9.118, 9.514], [5.444, 1.122, 12.137], [0.908, 7.612, 11.721], [10.271, 7.116, 8.251], [10.006, 3.238, 6.72], [8.53, 0.237, 14.594], [4.869, 3.339, 11.463], [5.298, 10.439, 6.038], [4.617, 5.888, 12.621], [6.266, 2.367, 11.504], [10.113, 4.796, 7.166], [2.876, 5.554, 6.872], [8.895, 7.682, 8.91], [6.886, 2.198, 9.943], [6.814, 8.01, 11.847], [6.325, 9.872, 10.125], [9.191, 6.938, 13.722], [8.347, 10.274, 12.033], [8.03, 8.326, 7.705], [0.57, 4.419, 9.572], [1.516, 6.285, 6.287], [3.06, 10.132, 12.702], [8.494, 9.372, 15.546], [4.183, 9.732, 8.204], [7.159, 9.481, 16.42], [0.881, 2.665, 6.071], [4.234, 6.1, 6.148], [8.792, 8.742, 10.099], [2.174, 2.339, 12.617], [3.845, 8.726, 10.59], [1.873, 5.431, 9.779], [3.01, 3.944, 6.678], [10.464, 6.344, 6.827], [6.355, 4.455, 5.464], [4.367, 0.51, 7.241], [10.067, 1.562, 13.102], [0.098, 2.279, 10.752], [6.356, 6.344, 9.25], [2.219, 2.569, 6.99], [7.271, 3.165, 5.878], [0.389, 2.794, 9.261], [5.598, 7.711, 9.052], [9.401, 7.14, 5.821], [5.075, 1.674, 8.144], [6.984, 10.38, 19.4], [8.393, 10.207, 23.172], [1.632, 9.602, 18.766], [-0.626, 9.268, 16.356], [4.892, 8.744, 21.779], [8.316, 6.194, 19.38], [1.393, 0.966, 21.592], [1.394, 3.492, 21.781], [6.643, 1.0, 23.548], [6.576, 8.844, 18.224], [8.405, 7.861, 18.215], [-0.327, 7.393, 19.965], [6.642, 7.625, 22.069], [3.141, 6.251, 23.54], [5.571, 6.772, 14.752], [6.002, 5.73, 16.379], [1.393, 10.209, 23.174], [3.144, 9.059, 23.6], [8.391, 0.961, 21.589], [5.012, 0.938, 19.434], [6.634, 2.299, 19.948], [6.658, 4.894, 19.743], [1.147, 1.868, 17.729], [6.533, 7.495, 19.94], [6.569, 3.508, 18.158], [3.143, 1.001, 23.544], [1.393, 8.742, 21.782], [2.524, 10.538, 15.674], [4.894, 6.218, 21.587], [1.267, 6.035, 19.342], [3.143, 2.376, 22.073], [8.393, 3.487, 21.784], [4.893, 4.96, 23.169], [6.64, 3.811, 23.599], [3.141, 7.627, 22.071], [-0.044, 3.444, 17.886], [6.642, 9.059, 23.596], [2.046, 9.404, 14.312], [3.148, 1.733, 19.871], [-0.356, 3.808, 23.599], [4.736, 9.749, 18.526], [4.894, 10.21, 23.172], [8.394, 8.738, 21.781], [-0.36, 6.249, 23.549], [8.451, 1.236, 19.505], [1.104, 7.158, 17.758], [8.396, 6.21, 21.588], [1.296, 0.883, 19.427], [1.387, 6.215, 21.59], [3.143, 3.81, 23.598], [7.613, 5.43, 17.504], [-0.159, 8.662, 18.228], [-0.358, 7.622, 22.074], [-0.206, 6.312, 14.665], [5.025, 6.146, 19.436], [6.31, 3.81, 15.969], [-0.357, 9.058, 23.6], [6.642, 6.252, 23.54], [2.538, 4.867, 14.702], [1.392, 4.959, 23.172], [6.642, 2.374, 22.074], [1.708, 4.419, 18.262], [4.82, 4.809, 17.859], [-0.357, 2.373, 22.073], [4.893, 3.493, 21.778], [-0.692, 10.365, 19.205], [5.173, 2.08, 17.839], [-0.289, 2.307, 19.936], [4.895, 0.967, 21.592], [8.393, 4.958, 23.172], [-0.359, 0.998, 23.544], [8.41, 2.54, 17.867], [8.19, 2.828, 14.797], [3.639, 1.451, 11.985], [3.228, 6.404, 13.976], [0.138, 9.557, 13.499], [1.218, 9.077, 11.044], [2.92, 0.68, 10.441], [3.004, 4.878, 10.786], [-0.14, 3.715, 15.876], [0.713, 4.741, 14.612], [5.344, 7.25, 17.674], [3.174, 2.966, 16.755], [8.843, 4.737, 11.31], [-0.627, 4.962, 19.163], [6.332, 6.831, 13.144], [2.026, 7.333, 12.814], [3.157, 8.523, 17.324], [3.05, 7.851, 15.046], [3.153, 6.864, 19.778]]}, "run_times": ["melt and quench of 2 cells with the learned potential PET-MAD, 64 runs (162 atoms): 2,303 to 5,479 s each on 4 vCPUs (AMD EPYC, Intel Xeon).", "r²SCAN relaxation, 128 runs (162 atoms): 106 to 926 s each on 16 vCPUs (AMD EPYC, Intel Xeon).", "HSE06 single point, 4 runs (162 atoms): 407 to 569 s each on 16 vCPUs (AMD EPYC)."]}